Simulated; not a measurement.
{"title": "Diffusion of Ru through WC, by C vacancies", "series": ["Guests in WC, on the C site", "Ru in conducting carbides, on a non-metal's site"], "method": "Plane-wave PAW DFT in our DFT code, in a neutral periodic cell of the ideal crystal, of fixed size, at 0 K, with no zero-point energy or spin–orbit coupling. The learned potential PET-OMat-S 1.0 proposed starting structures, and gives none of the values. r²SCAN relaxed them with quicker settings: a 2×2×2 k-mesh, a smearing of 0.2 eV, coarser grids, larger cores for a host's late metals, and plane waves that fade out around 390 eV. r²SCAN's energies are single points at those structures, on a 6×6×6 mesh (interpolated from a coarser one) with that cutoff at 450 eV and a search for lower electronic and magnetic states, and are extrapolated from a smearing of 0.1 eV to none. PBEsol, RPBE and optB86b-vdW gave single points on the coarse mesh, with spin only where r²SCAN has moments and with those structures stretched to each one's own lattice, and take r²SCAN's correction for the mesh. ", "search": "The potential found 15 forms and tried 122 paths between them. r²SCAN then made 37 relaxations, screened the saddles that could matter by single points, and made 37 climbing-image elastic bands, from bent starts. No saddle's vibrations were calculated. The search allows one vacancy, within 5.2 Å of the guest, and at most one host atom on a wrong site, so it leaves out clusters of vacancies. This is diffusion through the perfect lattice, while in a real film grain boundaries are often much faster.", "definitions": "The migration barrier is the highest saddle of the lowest path found on which the guest can travel without end, over the defect's lowest form. The pair has to travel as a whole, so the vacancy must also get round the guest, or leave it and come back. A binding energy is positive where the two attract. The activation energies are the highest saddle over the lone guest on its site, with and without the cost of making the vacancy, and hold at low temperature while few guests are paired. But where a vacancy costs less than the binding energy, most guests on these sites are paired in equilibrium, so the one with equilibrium vacancies counts from the pair, and equals the migration barrier. Clusters aren't allowed for. A guest that prefers another sort of site has to pay that difference too. A removed host atom goes to a reservoir at either of two limits. Each is where the host meets that pure element (body-centred cubic W; diamond) or, if that comes first, where the other element's vacancies cost nothing. Each method has its own limits, which are named as in r²SCAN. These are outer bounds, which ignore antisites, the host's other compounds and any that the guest would form. A relaxation volume is by how much the defect would swell the crystal at a fixed shape (which the bulk modulus also assumes), and directions are on the conventional cell's three axes.", "known_errors": "Against measurements, the main method's activation energies with equilibrium vacancies, taken at a pure element's chemical potential or midway between the two and not at these records' narrower limits, were 51% off on average (2.25 eV, and at worst 101% too high, for Mo in MoSi₂) for 10 cases in TiC, ZrC, NbC, NiAl, MoSi₂, TiSi₂, CoSi₂ and TiN, and 9 were too high. That misses our mark for the values. The other functionals erred alike. The cell's size and the search's limits explain a part. The rest, which wasn't tested, is probably that real samples are off stoichiometry, and diffuse by clusters of defects or along boundaries. So diffusion in a real film may be many decades faster. The barrier wasn't checked apart from the other terms. In tests, a final mesh 1.6 times as dense moved 9 barriers by 0.01 eV on average (0.4% of their size, and 0.03 eV at most), and 21 vacancies' formation energies by 0.03 eV on average (1.4% of their size, and 0.13 eV at most). Cells of twice the size moved 14 barriers by 0.09 eV on average (3.0% of their size, and 0.39 eV at most), and 12 vacancies' formation energies by 0.07 eV on average (2.3% of their size, and 0.29 eV at most). VASP in our DFT code's place moved 7 barriers by 0.01 eV on average (0.3% of their size, and 0.02 eV at most), and 4 vacancies' formation energies by 0.01 eV on average (0.3% of their size, and 0.02 eV at most). The search can miss a lower path or form. Of 53 routes that a test searched again, twice as hard and with other potentials, 4 ended with a saddle or a resting form over 0.1 eV lower, and 2 with one that much higher, by up to 23% of the barrier. Binding energies are less sure in proportion. The denser mesh moved 7 of them by 0.03 eV on average (9% of their size, and 0.06 eV at most), and the larger cells moved 10 by 0.04 eV (10%, and 0.14 eV at most).", "doubts": ["Some of these results are doubtful; see the notes after them."], "host": {"name": "WC", "structure": "WC type", "space_group": "P-6m2 (187)", "r²SCAN lattice constants, Å": [2.913, 2.913, 2.836], "r²SCAN bulk modulus, GPa": 404, "supercell": "128 sites, at least 11.34 Å from their images", "formation energy, eV per atom": {"r²SCAN": -0.23, "PBEsol": -0.25, "RPBE": -0.2, "optB86b-vdW": -0.25}, "r²SCAN mean Bader charges, e": {"W": 1.49, "C": -1.49}, "r²SCAN chemical potentials, in eV from the pure elements'": {"W-rich": {"W": 0.0, "C": -0.46}, "C-rich": {"W": -0.46, "C": 0.0}}}, "values": {"migration barrier, eV": {"r²SCAN": 3.87, "PBEsol": 3.54, "RPBE": 3.48, "optB86b-vdW": 3.6}, "vacancy's formation energy, eV": {"against pure C": {"r²SCAN": 2.63, "PBEsol": 2.65, "RPBE": 2.4, "optB86b-vdW": 2.65}, "W-rich": {"r²SCAN": 2.17, "PBEsol": 2.16, "RPBE": 2.0, "optB86b-vdW": 2.16}, "C-rich": {"r²SCAN": 2.63, "PBEsol": 2.65, "RPBE": 2.4, "optB86b-vdW": 2.65}}, "activation energy with equilibrium vacancies, eV": {"W-rich": {"r²SCAN": 4.77, "PBEsol": 4.41, "RPBE": 4.24, "optB86b-vdW": 4.4}, "C-rich": {"r²SCAN": 5.23, "PBEsol": 4.9, "RPBE": 4.64, "optB86b-vdW": 4.89}}, "binding energy of the lowest pair, eV": {"r²SCAN": 1.27, "PBEsol": 1.3, "RPBE": 1.24, "optB86b-vdW": 1.35}, "activation energy at a fixed concentration of vacancies, eV": {"r²SCAN": 2.6, "PBEsol": 2.25, "RPBE": 2.24, "optB86b-vdW": 2.25}, "the path's highest hop that moves the guest": {"in which": "the guest moves 0.93 Å", "its top over the lowest pair, eV": {"r²SCAN": 1.92, "PBEsol": 1.79, "RPBE": 1.76, "optB86b-vdW": 1.8}}, "directions": "That barrier is for travel within the (0 0 1) plane or any equivalent. A vacancy that goes further than 5.2 Å from the guest wasn't tried, and might open more directions at that barrier.", "migration barrier in all three dimensions (an upper bound), eV": {"r²SCAN": 5.13, "PBEsol": 5.13, "RPBE": 4.76, "optB86b-vdW": 5.01}, "agreement": "r²SCAN, PBEsol, RPBE and optB86b-vdW put the migration barrier from 3.48 to 3.87 eV, a spread of 10% of r²SCAN's value."}, "rates": {"about": "Each is log₁₀ of a rate in s⁻¹, as ν exp(−E/kT) with that functional's energy. ν is 13 THz, the frequency in a sine-shaped well of the limiting hop's r²SCAN height, length and mass. That leaves out the entropy and the number of equivalent hops, which can add two or more decades, and an error of 0.1 eV is 0.75 decades at 400 °C.", "one pair's passages over the highest saddle": {"100 °C": {"r²SCAN": -39.2, "PBEsol": -34.7, "RPBE": -33.9, "optB86b-vdW": -35.5}, "400 °C": {"r²SCAN": -15.9, "PBEsol": -13.4, "RPBE": -13.0, "optB86b-vdW": -13.8}, "800 °C": {"r²SCAN": -5.1, "PBEsol": -3.5, "RPBE": -3.3, "optB86b-vdW": -3.8}}}, "the lowest form, in r²SCAN": {"form": "The guest lies off the sites, 0.83 Å from the nearest. Empty or shared sites: C (0.8 Å from the guest), W (1.4 Å from the guest), C (3.3 Å from the guest). An atom of W (2.4 Å from the guest) lies off the sites, 2.08 Å from an atom of C.", "guest's nearest atoms' distances, Å": {"W": [2.36, 2.37, 2.39, 2.41, 2.84, 2.84], "C": [2.39, 2.44, 2.49, 3.03]}, "guest's Bader charge, e": -0.47, "guest's Bader volume, Å³": 14.4, "guest's moment, μB": 0.0, "relaxation volume, Å³": 11.3, "atoms around the guest (x y z from it, Å)": "W 1.69 0.54 1.56; W 0.99 0.55 -2.08; W -2.13 0.53 0.95; C -0.54 -0.33 2.31; W -0.60 -2.14 0.94; C 0.93 2.20 -0.53; C 2.41 -0.34 -0.51; W -2.00 0.52 -1.94; W -0.53 -2.01 -1.94; C -2.03 2.19 -0.53; C 0.90 -2.89 -0.54; W -0.53 3.01 0.88; W 2.37 -2.05 0.83; C -0.54 -0.32 -3.35; C 0.88 2.27 2.39"}, "the highest saddle, in r²SCAN": {"on a hop in which": "an atom of C moves 2.94 Å", "that atom's nearest atoms' distances, Å": {"W": [2.05, 2.05, 2.19, 2.19, 2.53, 2.53], "C": [2.09]}, "guest's nearest atoms' distances, Å": {"C": [2.19, 2.75], "W": [2.29, 2.29, 2.33, 2.33, 2.8, 2.81]}, "guest's Bader charge, e": -0.84, "guest's Bader volume, Å³": 15.1, "guest's moment, μB": 0.01, "relaxation volume, Å³": 15.0, "atoms around the guest (x y z from it, Å)": "C -1.53 1.56 0.00; W 1.59 -0.16 -1.64; W 1.59 -0.16 1.64; W -1.74 -0.15 -1.55; W -1.74 -0.16 1.55; C 2.73 0.30 0.00; W -0.11 2.41 -1.42; W -0.11 2.41 1.43; W -0.07 -2.62 -1.43; W -0.07 -2.62 1.43; C -0.10 -1.01 -2.88; C -0.10 -1.01 2.89; C -3.06 -0.98 0.00"}, "path": {"about": "Energies here are r²SCAN's with the quicker settings, over form A, which is the lowest with the final ones. These hops can be repeated without end, and each round advances the guest by 2.52 Å along [2 1 0] on average.", "forms": {"A": {"energy, eV": 0.0, "form": "The guest lies off the sites, 0.83 Å from the nearest. Empty or shared sites: C (0.8 Å from the guest), W (1.4 Å from the guest), C (3.3 Å from the guest). An atom of W (2.4 Å from the guest) lies off the sites, 2.08 Å from an atom of C."}, "B": {"energy, eV": 0.39, "form": "The guest lies off the sites, 1.02 Å from the nearest. Empty sites: C (1.0 Å from the guest), C (2.0 Å from the guest)."}, "C": {"energy, eV": 1.57, "form": "The guest lies off the sites, 0.98 Å from the nearest. Empty sites: C (1.0 Å from the guest), C (4.1 Å from the guest)."}, "D": {"energy, eV": 0.99, "form": "The guest lies off the sites, 0.94 Å from the nearest. Empty sites: C (0.9 Å from the guest), C (3.0 Å from the guest)."}, "E": {"energy, eV": 1.22, "form": "The guest is on a site of C, 0.45 Å from its centre. Empty site: C (2.7 Å from the guest)."}}, "hops": [{"from": "B", "to": "C", "in which": "an atom of C moves 2.8 Å", "top, eV": 3.72}, {"from": "C", "to": "B", "in which": "an atom of C moves 2.8 Å", "top, eV": 3.72}, {"from": "B", "to": "D", "in which": "an atom of C moves 2.94 Å", "top, eV": 3.83}, {"from": "D", "to": "E", "in which": "the guest moves 0.93 Å", "top, eV": 1.85}, {"from": "E", "to": "B", "in which": "the guest moves 0.95 Å", "top, eV": 1.7}, {"from": "B", "to": "B", "in which": "the guest moves 1.05 Å", "top, eV": 0.89}]}, "notes_on_the_results": {"doubts": ["A host atom's hop limits the path, and atoms can take wrong sites well under its top. Cycles with two host atoms on wrong sites weren't tried, so the barrier is an upper bound.", "The host's atoms are arranged otherwise in the lowest pair than round the lone vacancy. The other methods take r²SCAN's choice for each, which may itself make their binding energies differ."]}, "run_times": ["r²SCAN relaxation of the perfect supercell, in our DFT code (128 atoms): 47 s on 16 vCPUs (AMD EPYC).", "r²SCAN single points at the full cutoff, on the fine mesh with a search for lower electronic states, and on the coarse mesh, in our DFT code, 8 runs (127 to 128 atoms): 473 to 1,461 s each on 16 vCPUs (AMD EPYC).", "single points in PBEsol, RPBE, optB86b-vdW, in our DFT code, 4 runs (127 to 128 atoms): 90 to 1,775 s each on 8 vCPUs (AMD EPYC).", "relaxations of a reference crystal or molecule in each functional, in our DFT code, 8 runs (1 to 8 atoms): 5 to 17 s each on 8 vCPUs (AMD EPYC).", "a search for forms and paths with the learned potential PET-OMat-S 1.0, which only proposes structures (127 atoms): 1,296 s on 8 vCPUs (AMD EPYC).", "a stretch of the search for the lowest path, which is many r²SCAN relaxations and elastic bands, in our DFT code, 7 runs (127 atoms): 2,451 to 3,448 s each on 16 vCPUs (AMD EPYC).", "single points in HSE06, in our DFT code (127 atoms): 94 s on one H200.", "a search for single sites' forms with the learned potential PET-OMat-S 1.0, which only proposes structures, 2 runs (127 to 128 atoms): 97 to 397 s each on 4 vCPUs (AMD EPYC).", "r²SCAN relaxations of one site, in our DFT code, 2 runs (127 to 128 atoms): 54 to 318 s each on 8 vCPUs (AMD EPYC)."]}